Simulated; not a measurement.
{"title": "Selective deposition: H₂ [hydrogen] on what Ru(cymene)(chd) [(1,3-cyclohexadiene)(p-cymene)ruthenium] leaves on amorphous HfO₂ with 6.7 OH per nm²", "notation": "A star marks what is bound to the surface. ·H marks a molecule or ligand that has taken up a hydrogen. cymene is p-cymene and chd is 1,3-cyclohexadiene. ·H₂ marks one that has taken up two. Where an atom is called the face's, it may be the fragment's.", "series": [{"series": "Selective deposition: H₂ [hydrogen] on what Ru(cymene)(chd) [(1,3-cyclohexadiene)(p-cymene)ruthenium] leaves on each surface", "what_changes": "the surface"}, {"series": "Selective deposition: H₂ [hydrogen] on what each precursor leaves on amorphous HfO₂ with 6.7 OH per nm²", "what_changes": "the precursor"}, {"series": "Selective deposition: each co-reactant on what Ru(cymene)(chd) [(1,3-cyclohexadiene)(p-cymene)ruthenium] leaves on amorphous HfO₂ with 6.7 OH per nm²", "what_changes": "the co-reactant"}], "method": {"slab": "The slab was cut from a glass that the learned potential PET-MAD-S 1.6 quenched from the melt, and that r²SCAN+rVV10 relaxed to zero stress. Its lower part is held, and carries three split water molecules. That potential placed the water, and annealed the slab, and r²SCAN+rVV10 then chose among several forms. It carries the product of the fastest first reaction that was found, O–H* + Ru(cymene)(chd) → O–Ru(cymene)(chd·H)*. For this record DFT relaxed all but the 49 held atoms of the slab's 144 (Hf₂₈RuC₁₆H₃₆O₆₃), in a periodic cell of 11.05 by 10.82 Å at 92° (1.19 nm²) that is 32.5 Å high.", "dft": "Plane-wave PAW DFT, with a cutoff of 540 eV (around which the plane waves fade out), the Γ point alone, Gaussian smearing of 0.01 eV and a dipole correction. Each gas is one molecule in a box, at the same cutoff. Structures were converged on r²SCAN+rVV10's own forces, to 0.03 eV/Å unless a doubt says otherwise, by our optimiser, in which a learned potential only chooses the next point. Each energy is then a single point with a search for lower electronic states, magnetic ones included. The values in HSE06-D3(BJ), optB88-vdW, rev-vdW-DF2 and ωB97M-V are such single points on r²SCAN+rVV10's structures, and not those methods' own minima or saddles.", "search_for_poses": "The bound state is the lowest unreacted one that the searches for reactions met, so only places near the reacting sites were tried.", "search_for_reactions": "The sorts of reaction were chosen by rule, from the molecule's groups and the face's sites. Each was searched with the potential PET-MAD (PET-MAD-S 1.6, learned from r²SCAN without spin), with D3(BJ) added, from many docked starts at a few sites of each kind, by climbing from half-made bonds and by driving them. A second search with a learned potential proposed further paths. DFT followed the likeliest paths of the likeliest sorts, going by their tops and by how firmly their products are held. A product is its own path's, where one was joined, and a lower one may lie at another site. A saddle has a negative curvature in DFT, and was followed down on both sides. No barrier was searched for between the gas, the bound state and a path's own start. A lower path, or another reaction altogether, may exist.", "warnings": "The optimiser's points go through the program's interface for dynamics, which can warn of a trajectory's energy whenever the search jumps to an unrelated structure. A real change of electronic state at a given structure shows against its single point, and is then listed as a doubt.", "states": "All of these are r²SCAN+rVV10's, unless a key names another method. An atom's number is its place in the cell, and a bonded neighbour is any atom within about 1.3 times the sum of the covalent radii, which at a saddle can be a mere contact. Energies count from the surface before the step, with any arriving gas far away. An imaginary wavenumber is from DFT's curvature along a direction that the optimiser's model gave, so its size is a lower limit. A slab's gap and edges are those of the whole thin slab at its k-points, surface states and underside included, so they aren't the material's own. Where a molecule has no bound empty level, its LUMO is a state of its box. The dipole is the whole cell's, and is positive where its positive end is on top. Lists of vibrations hold the other atoms still, and so can give a smaller imaginary one. Positions are those of the molecule and the atoms that hold it, with the vacuum along +z."}, "known_errors": ["This method's transition states missed our check against measurements: r²SCAN+rVV10 put 18 of 19, mostly of small molecules on silicon and metals, lower against the gas than experiments do, and was off by 0.38 eV on average (76% of their mean size, or 3.7 decades in a rate at 250 °C), and rev-vdW-DF2 by 0.30 eV (59%). A second check judged r²SCAN+rVV10's mean errors by pass marks that we fixed beforehand. Its measurements are mostly of small molecules, and its desorptions mostly of weakly bound ones, near 200 K. The 55 free-energy barriers to desorption from metals were 22% off, mostly too high, which passes, but is no better than guessing one value for all (rev-vdW-DF2 was 30% off, mostly too low, and misses). Without Au and Ag r²SCAN+rVV10's error is 32%, which would miss. The 31 on bare oxides and graphite were 18% off, which passes (rev-vdW-DF2 was 29% off, and misses). The 20 prefactors of desorption were 1.5 decades off, mostly too high, which only just passes, but is no better than guessing one value for all. The 16 free-energy barriers to a first reaction on metals were 26% off, mostly too low, which misses (rev-vdW-DF2 was 26% off, mostly too low, and misses). The 14 free-energy barriers to a layer's decomposition on metals were 51% off, mostly too high, which misses, and is no better than guessing one value for all (rev-vdW-DF2 was 50% off, and misses). The worst was four times too high, in a perfect layer that left its fragments no free site, and 3 more layers gave no value. The 10 chances that a precursor reacts at a collision were 4.2 decades off, too high in 8, which misses, and is no better than guessing one value for all (rev-vdW-DF2 was 4.0 decades off, too high in 8, and misses). About half of those references are our estimates from the dose that saturates a face, whereas the calculation is for its best site. The 12 chances that H₂ or CH₄ reacts at a collision with a metal were 1.6 decades off, too high in 12, which passes (rev-vdW-DF2 was 1.0 decades off, too high in 10, and passes). The 43 full layers' densities were 27% off, which misses. On metals the outcome was right for 42 of 43 molecules that react on heating, and 18 of 27 that leave whole, which misses. Another 5 of its slowest cases hadn't ended. No rate was checked for a precursor of Mo, Ru or Hf, on a native oxide, or for any precursor on a layer.", "In r²SCAN+rVV10, 39 bound states moved by 0.02 eV on average (1% of the binding), and by 0.2 eV at most. The tops of 34 fastest reactions moved by 0.11 eV (11% of the barrier): four were lower by 0.1 to 0.5 eV, and three were higher, the worst by 0.8 and 1.2 eV. Once a slower reaction's top fell by 0.5 eV, which made it the fastest. Both searches share their potentials and their rules for sites, so they can miss the same path.", "Outside the rates, energies are electronic ones, extrapolated to no smearing, with no zero-point, thermal or entropy terms and no spin–orbit coupling. They hold for this slab and coverage, and the slab's size wasn't varied for this case.", "The face is one ideal slab, without steps, defects or impurities other than any that its description names, and it carries one such molecule in each cell.", "These are calculated steps on ideal slabs, and no forecast of whether or where a film grows, even where the methods agree. A rule that we built on such steps called 22 of 50 published cases of selective deposition rightly (44%), where always saying “no selectivity” gets 25."], "doubts": ["This is one patch of 1.2 nm² of one glass, whose sites differ from each other and from other patches'."], "binding": {"value": {"quantity": "adsorption energy, which is negative where it binds. With its sign turned it's the barrier to desorption, if none lies in the way of adsorption", "eV": {"r²SCAN+rVV10": -0.13, "HSE06-D3(BJ)": -0.15, "optB88-vdW": -0.15, "rev-vdW-DF2": -0.11, "ωB97M-V": -0.16}, "agreement": "The slab's 5 methods with dispersion agree on the sign, and span 0.05 eV, or 38% of r²SCAN+rVV10's value."}, "held_by": "no bond or hydrogen bond, going by distances", "shortest_distances_Å": {"its H to the face's O": 2.44}, "states": {"the surface alone": {"bonded_neighbours_Å": {"Hf69": "O80 2.08, O76 2.10, O57 2.13, O40 2.16, O83 2.17, O67 2.24, O54 2.31", "O100": "H101 0.97, Hf71 2.02"}, "bader_charges_e": {"Hf69": 2.71, "O100": -1.27}, "gap_eV": {"r²SCAN+rVV10": 3.0, "HSE06-D3(BJ)": 3.97}, "band_edges_from_the_vacuum_eV": {"r²SCAN+rVV10": {"highest_filled": -4.51, "lowest_empty": -1.51}, "HSE06-D3(BJ)": {"highest_filled": -4.96, "lowest_empty": -0.99}}, "dipole_e_Å": 1.22}, "the free molecule": {"bonded_neighbours_Å": {"H145": "H146 0.74", "H146": "H145 0.74"}, "bader_charges_e": {"H145": 0.0, "H146": 0.0}, "homo_lumo_gap_eV": {"r²SCAN+rVV10": 10.91, "HSE06-D3(BJ)": 11.49}}, "the bound molecule": {"bonded_neighbours_Å": {"Hf69": "O80 2.08, O76 2.09, O57 2.13, O40 2.17, O83 2.17, O67 2.24, O54 2.31", "O100": "H101 0.97, Hf71 2.02", "H145": "H146 0.75", "H146": "H145 0.75"}, "bader_charges_e": {"Hf69": 2.72, "O100": -1.27, "H145": -0.04, "H146": 0.04, "sum over the atoms from the gas": -0.01}, "gap_eV": {"r²SCAN+rVV10": 3.0, "HSE06-D3(BJ)": 3.97}, "dipole_e_Å": 1.21}}, "vibrations": {"method": "r²SCAN+rVV10, harmonic, with imaginary wavenumbers written as negative", "moving_atoms": "H2", "zero_point_energy_less_the_reactants_eV": 0.07, "wavenumbers_per_cm": [4308, 427, 382, 211, 163, 127]}, "positions_Å": "O40 9.41 8.09 12.80; O54 11.45 6.86 13.92; O57 11.50 9.90 13.73; O67 7.94 8.76 14.85; Hf69 10.18 8.59 14.76; Hf71 7.43 6.70 15.37; O76 9.63 10.51 15.39; O80 9.47 6.83 15.63; O83 12.04 8.61 15.86; O100 6.67 7.63 17.00; H101 6.08 7.09 17.55; H145 9.11 9.34 18.07; H146 8.52 8.90 17.97"}, "reactions": [{"sort": "scission of its H–H bond across the fragment's bond to the face", "equation": "Ru(cymene)(chd·H)* + H₂ → RuH(cymene)(chd·H)* + H*, with that H on an atom that held the fragment, and then RuC₁₆H₂₄ leaves to the gas", "outcome": "DFT joined no sound path from the reactants to the product, and first gave a top 0.58 eV higher in r²SCAN+rVV10. Another proposed top converged to a saddle, which wasn't followed down, and is given as an approximate top. The products were searched for apart. The by-product was then taken away and the rest relaxed by DFT, with no saddle for its leaving searched for.", "doubts": ["Some of these results are doubtful; see the notes after them."], "values": [{"quantity": "barrier, from the bound molecule to the approximate top", "eV": {"r²SCAN+rVV10": 1.08, "HSE06-D3(BJ)": 0.99, "optB88-vdW": 1.06, "rev-vdW-DF2": 1.04, "ωB97M-V": 1.02}, "agreement": "The slab's 5 methods with dispersion span 0.09 eV, or 8% of r²SCAN+rVV10's value."}, {"quantity": "energy of the approximate top, from the reactants apart", "eV": {"r²SCAN+rVV10": 0.95, "HSE06-D3(BJ)": 0.84, "optB88-vdW": 0.91, "rev-vdW-DF2": 0.93, "ωB97M-V": 0.86}, "agreement": "The slab's 5 methods with dispersion agree on the sign, and span 0.11 eV, or 12% of r²SCAN+rVV10's value."}, {"quantity": "reaction energy with all the products on the surface, from the reactants apart", "eV": {"r²SCAN+rVV10": -0.59, "HSE06-D3(BJ)": -0.8, "optB88-vdW": -0.44, "rev-vdW-DF2": -0.55, "ωB97M-V": -0.66}, "agreement": "The slab's 5 methods with dispersion agree on the sign, and span 0.36 eV, or 61% of r²SCAN+rVV10's value."}, {"quantity": "reaction energy with the by-product in the gas, from the reactants apart", "eV": {"r²SCAN+rVV10": 0.82, "HSE06-D3(BJ)": 0.82, "optB88-vdW": 1.06, "rev-vdW-DF2": 0.6, "ωB97M-V": 0.86}, "agreement": "The slab's 5 methods with dispersion agree on the sign, and span 0.46 eV, or 56% of r²SCAN+rVV10's value."}, {"quantity": "desorption energy of the by-product, which includes the surface's relaxation afterwards, with no barrier searched for", "eV": {"r²SCAN+rVV10": 1.41, "HSE06-D3(BJ)": 1.62, "optB88-vdW": 1.5, "rev-vdW-DF2": 1.15, "ωB97M-V": 1.51}, "agreement": "The slab's 5 methods with dispersion agree on the sign, and span 0.47 eV, or 33% of r²SCAN+rVV10's value."}], "states": [{"state": "the approximate top", "lengths_Å": {"H146–O72": 4.67, "Ru106–H145": 2.39, "H145–H146": 0.76, "Ru106–O72": 3.89}, "bonded_neighbours_Å": {"O72": "Hf74 1.99, Hf55 2.00", "Ru106": "9 C at 2.10 to 2.35", "H145": "H146 0.76", "H146": "H145 0.76"}, "bader_charges_e": {"O72": -1.32, "Ru106": 0.79, "H145": -0.05, "H146": 0.05}, "gap_eV": {"r²SCAN+rVV10": 1.52, "HSE06-D3(BJ)": 2.72}, "dipole_e_Å": 1.64}, {"state": "the products together on the surface", "bonded_neighbours_Å": {"O72": "H146 0.98, Hf74 2.11, Hf55 2.19", "Ru106": "H145 1.60, 9 C at 2.10 to 2.28", "H145": "Ru106 1.60", "H146": "O72 0.98"}, "bader_charges_e": {"O72": -1.33, "Ru106": 0.66, "H145": -0.24, "H146": 0.59}, "gap_eV": {"r²SCAN+rVV10": 3.73, "HSE06-D3(BJ)": 4.6}, "dipole_e_Å": 1.01}, {"state": "the product without its by-product", "bonded_neighbours_Å": {"O72": "H146 0.96, Hf74 2.13, Hf55 2.21", "H146": "O72 0.96"}, "bader_charges_e": {"O72": -1.31, "H146": 0.59}, "gap_eV": {"r²SCAN+rVV10": 4.29, "HSE06-D3(BJ)": 5.32}, "dipole_e_Å": 0.44}], "vibrations_at_its_top": {"method": "r²SCAN+rVV10, harmonic, with imaginary wavenumbers written as negative", "moving_atoms": "H5", "zero_point_energy_less_the_reactants_eV": 0.08, "wavenumbers_per_cm": [4184, 3033, 2926, 2839, 1429, 1197, 1173, 1125, 826, 703, 532, 498, 433, 298, -156]}, "positions_Å": {"the approximate top": "Hf55 4.23 4.74 16.90; O72 4.98 2.94 17.36; Hf74 4.88 1.50 15.99; Ru106 7.54 1.56 19.94; H145 8.60 -0.33 18.95; H146 8.10 -0.38 18.38", "the product without its by-product": "Hf55 4.19 4.67 16.80; O72 5.04 2.80 17.61; Hf74 4.93 1.33 16.09; H146 5.37 2.81 18.51"}, "notes_on_the_results": {"doubts": ["Its saddle is DFT's version of a proposed path's top, and wasn't joined to the reactants and the product, so a higher one may lie on the way.", "Its by-product was taken away and the rest relaxed. A short scan of any bond that held it met nothing harder than the reaction itself, but no saddle was searched for, so the rate is an upper limit."]}}, {"sort": "transfer of its hydrogen to the fragment's chd·H", "equation": "Ru(cymene)(chd·H)* + H₂ → RuH(cymene)* + chd·H₂", "reacting_bonds": {"where_the_path's_search_began": "with its hydrogen going to a CH bonded to two C and one Ru", "bonds_to_form": ["H146–C136", "Ru106–H145"], "bonds_to_break": ["H145–H146"], "bonds_free_to_break_or_stay": ["Ru106–C136"]}, "outcome": "Three saddles were found on the path. DFT relaxed another start at this site to a minimum with the by-product still adsorbed, and that gives the products on the surface. No way to it was joined. The by-product was then taken away and the rest relaxed by DFT, with no saddle for its leaving searched for.", "doubts": ["Some of these results are doubtful; see the notes after them."], "values": [{"quantity": "barrier, from the bound molecule to the highest saddle", "eV": {"r²SCAN+rVV10": 1.24, "HSE06-D3(BJ)": 1.29, "optB88-vdW": 1.25, "rev-vdW-DF2": 1.23, "ωB97M-V": 1.48}, "agreement": "The slab's 5 methods with dispersion span 0.25 eV, or 20% of r²SCAN+rVV10's value."}, {"quantity": "energy of the highest saddle, from the reactants apart", "eV": {"r²SCAN+rVV10": 1.11, "HSE06-D3(BJ)": 1.14, "optB88-vdW": 1.09, "rev-vdW-DF2": 1.12, "ωB97M-V": 1.32}, "agreement": "The slab's 5 methods with dispersion agree on the sign, and span 0.23 eV, or 21% of r²SCAN+rVV10's value."}, {"quantity": "reaction energy with all the products on the surface, from the reactants apart", "eV": {"r²SCAN+rVV10": -0.73, "HSE06-D3(BJ)": -1.07, "optB88-vdW": -0.8, "rev-vdW-DF2": -0.68, "ωB97M-V": -0.95}, "agreement": "The slab's 5 methods with dispersion agree on the sign, and span 0.39 eV, or 53% of r²SCAN+rVV10's value."}, {"quantity": "reaction energy with the by-product in the gas, from the reactants apart", "eV": {"r²SCAN+rVV10": 0.05, "HSE06-D3(BJ)": -0.13, "optB88-vdW": 0.17, "rev-vdW-DF2": 0.05, "ωB97M-V": -0.1}, "agreement": "The slab's 5 methods with dispersion disagree on the sign, and span 0.30 eV, about a value near zero."}, {"quantity": "desorption energy of the by-product, which includes the surface's relaxation afterwards, with no barrier searched for", "eV": {"r²SCAN+rVV10": 0.78, "HSE06-D3(BJ)": 0.94, "optB88-vdW": 0.97, "rev-vdW-DF2": 0.73, "ωB97M-V": 0.86}, "agreement": "The slab's 5 methods with dispersion agree on the sign, and span 0.24 eV, or 31% of r²SCAN+rVV10's value."}], "states": [{"state": "saddle 1", "is": "a saddle", "energy_eV": 1.11, "lengths_Å": {"H146–C136": 2.5, "Ru106–H145": 2.26, "H145–H146": 0.76, "Ru106–C136": 2.19}, "angles_deg": {"H145–H146–C136": 147, "Ru106–C136–H146": 53, "H146–H145–Ru106": 68, "C136–Ru106–H145": 91}, "imaginary_wavenumber_per_cm": 48, "bonded_neighbours_Å": {"Ru106": "C135 2.05, C112 2.14, C134 2.15, C136 2.19, C111 2.21, C113 2.37, C115 2.54, O72 2.09", "C136": "H144 1.09, C135 1.42, C131 1.52, Ru106 2.19", "H145": "H146 0.76", "H146": "H145 0.76"}, "bader_charges_e": {"Ru106": 0.9, "C136": -0.1, "H145": -0.03, "H146": 0.02}, "gap_eV": {"r²SCAN+rVV10": 2.38, "HSE06-D3(BJ)": 3.38}, "dipole_e_Å": 1.09, "other_bonds_since_the_reactants": "Ru106–C110 and Ru106–C116 parted"}, {"state": "the products together on the surface", "bonded_neighbours_Å": {"Ru106": "H145 1.61, O72 2.10, O103 2.17, C112 2.13, C115 2.15, C113 2.17, C111 2.18, C110 2.27, C116 2.29", "C136": "H146 1.10, H144 1.10, C135 1.50, C131 1.53", "H145": "Ru106 1.61", "H146": "C136 1.10"}, "bader_charges_e": {"Ru106": 0.95, "C136": 0.06, "H145": -0.24, "H146": -0.01}, "gap_eV": {"r²SCAN+rVV10": 2.87, "HSE06-D3(BJ)": 4.03}, "dipole_e_Å": 0.65}, {"state": "the product without its by-product", "bonded_neighbours_Å": {"Ru106": "H145 1.61, O72 2.10, O103 2.17, C112 2.13, C115 2.16, C113 2.16, C111 2.18, C110 2.26, C116 2.29", "H145": "Ru106 1.61"}, "bader_charges_e": {"Ru106": 0.95, "H145": -0.24}, "gap_eV": {"r²SCAN+rVV10": 2.87, "HSE06-D3(BJ)": 4.02}, "dipole_e_Å": 0.67}], "notes_on_the_results": {"doubts": ["Its top has no imaginary vibration among the atoms that were moved, so it's very flat, or needs more of the face to move."]}}, {"sort": "displacement of the fragment's cymene", "equation": "Ru(cymene)(chd·H)* + H₂ → Ru(chd·H)(H₂)* + cymene, with the co-reactant's H–H bond parted", "reacting_bonds": {"where_the_path's_search_began": "at the grafted Ru", "bonds_to_form": ["Ru106–H146"], "bonds_to_break": ["Ru106–C110", "Ru106–C111", "Ru106–C112", "Ru106–C113", "Ru106–C115", "Ru106–C116"], "pairs_that_the_search_drew_together": ["Ru106–H145"], "bonds_free_to_break_or_stay": ["H145–H146"]}, "outcome": "Three saddles were found on the path. DFT relaxed another start at this site to a minimum with the by-product still adsorbed, and that gives the products on the surface. No way to it was joined. The by-product was then taken away and the rest relaxed by DFT, with no saddle for its leaving searched for.", "doubts": ["Some of these results are doubtful; see the notes after them."], "values": [{"quantity": "barrier, from the bound molecule to the highest saddle", "eV": {"r²SCAN+rVV10": 1.43, "HSE06-D3(BJ)": 1.29, "optB88-vdW": 1.37, "rev-vdW-DF2": 1.41, "ωB97M-V": 1.45}, "agreement": "The slab's 5 methods with dispersion span 0.16 eV, or 11% of r²SCAN+rVV10's value."}, {"quantity": "energy of the highest saddle, from the reactants apart", "eV": {"r²SCAN+rVV10": 1.29, "HSE06-D3(BJ)": 1.14, "optB88-vdW": 1.22, "rev-vdW-DF2": 1.3, "ωB97M-V": 1.29}, "agreement": "The slab's 5 methods with dispersion agree on the sign, and span 0.16 eV, or 12% of r²SCAN+rVV10's value."}, {"quantity": "reaction energy with all the products on the surface, from the reactants apart", "eV": {"r²SCAN+rVV10": -0.62, "HSE06-D3(BJ)": -0.85, "optB88-vdW": -0.63, "rev-vdW-DF2": -0.45, "ωB97M-V": -0.62}, "agreement": "The slab's 5 methods with dispersion agree on the sign, and span 0.40 eV, or 65% of r²SCAN+rVV10's value."}, {"quantity": "reaction energy with the by-product in the gas, from the reactants apart", "eV": {"r²SCAN+rVV10": 0.36, "HSE06-D3(BJ)": 0.34, "optB88-vdW": 0.55, "rev-vdW-DF2": 0.39, "ωB97M-V": 0.5}, "agreement": "The slab's 5 methods with dispersion agree on the sign, and span 0.21 eV, or 58% of r²SCAN+rVV10's value."}, {"quantity": "desorption energy of the by-product, which includes the surface's relaxation afterwards, with no barrier searched for", "eV": {"r²SCAN+rVV10": 0.98, "HSE06-D3(BJ)": 1.19, "optB88-vdW": 1.18, "rev-vdW-DF2": 0.85, "ωB97M-V": 1.12}, "agreement": "The slab's 5 methods with dispersion agree on the sign, and span 0.34 eV, or 35% of r²SCAN+rVV10's value."}], "notes": ["Where two minima follow each other on the path, the saddle between them wasn't located. They can differ in conformation or in bonding."], "states": [{"state": "saddle 3", "is": "a saddle", "energy_eV": 1.29, "lengths_Å": {"Ru106–H146": 1.85, "Ru106–C110": 3.96, "Ru106–C111": 3.25, "Ru106–C112": 3.19, "Ru106–C113": 3.89, "Ru106–C115": 4.46, "Ru106–C116": 4.5, "Ru106–H145": 1.8, "H145–H146": 0.82}, "angles_deg": {"C110–Ru106–H146": 29, "C111–Ru106–H146": 47, "C112–Ru106–H146": 66, "C113–Ru106–H146": 66, "C115–Ru106–H146": 51, "C116–Ru106–H146": 34, "H145–H146–Ru106": 74}, "imaginary_wavenumber_per_cm": 99, "bonded_neighbours_Å": {"Ru106": "H99 1.68, H145 1.80, H146 1.85, O72 2.05, C134 2.08, C135 2.12, C136 2.15, C133 2.26", "C110": "C116 1.39, C111 1.40, C108 1.51", "C111": "H124 1.09, C112 1.39, C110 1.40", "C112": "H125 1.09, C111 1.39, C113 1.40", "C113": "C115 1.39, C112 1.40, C114 1.50", "C115": "H129 1.08, C116 1.39, C113 1.39", "C116": "H130 1.09, C115 1.39, C110 1.39", "H145": "H146 0.82, Ru106 1.80", "H146": "H145 0.82, Ru106 1.85"}, "bader_charges_e": {"Ru106": 0.75, "C110": -0.02, "C111": -0.05, "C112": -0.05, "C113": 0.01, "C115": 0.0, "C116": -0.04, "H145": 0.04, "H146": -0.05}, "gap_eV": {"r²SCAN+rVV10": 2.0, "HSE06-D3(BJ)": 3.34}, "dipole_e_Å": 0.86, "other_bonds_since_the_reactants": "H99–Ru106 and Ru106–C133 formed"}, {"state": "the products together on the surface", "bonded_neighbours_Å": {"Ru106": "H146 1.55, H145 1.55, C134 2.09, C135 2.10, C136 2.14, O72 2.10, O103 2.18", "C110": "C111 1.39, C116 1.40, C108 1.51", "C111": "H124 1.08, C110 1.39, C112 1.39", "C112": "H125 1.09, C113 1.39, C111 1.39", "C113": "C112 1.39, C115 1.40, C114 1.50", "C115": "H129 1.09, C116 1.39, C113 1.40", "C116": "H130 1.09, C115 1.39, C110 1.40", "H145": "Ru106 1.55", "H146": "Ru106 1.55"}, "bader_charges_e": {"Ru106": 0.91, "C110": -0.02, "C111": -0.03, "C112": -0.03, "C113": -0.01, "C115": -0.06, "C116": -0.06, "H145": -0.09, "H146": -0.09}, "gap_eV": {"r²SCAN+rVV10": 2.99, "HSE06-D3(BJ)": 4.28}, "dipole_e_Å": 0.53}, {"state": "the product without its by-product", "bonded_neighbours_Å": {"Ru106": "H146 1.54, H145 1.55, C134 2.09, C135 2.09, C136 2.14, O72 2.10, O103 2.18", "H145": "Ru106 1.55", "H146": "Ru106 1.54"}, "bader_charges_e": {"Ru106": 0.91, "H145": -0.09, "H146": -0.08}, "gap_eV": {"r²SCAN+rVV10": 2.97, "HSE06-D3(BJ)": 4.26}, "dipole_e_Å": 0.6}], "notes_on_the_results": {"doubts": ["Another proposed path, which might be lower, came to nothing in DFT. It reacted in another way first.", "In saddle 3 the molecule comes within 3.0 Å of its periodic image, so the values are those of a crowded layer.", "At saddle 3 none of the step's own bonds is clearly forming or breaking: each is either well beyond a bond's length or little changed by the unstable mode, in which H145 moves most. So it's either a very loose saddle or that of another motion on the way, such as a group's turning. Values that rest on it are this path's, and a better path may lie lower."]}}], "rates": {"about": "Rates are by transition-state theory, from each named method's energies on r²SCAN+rVV10's structures, with a value for each temperature. The spread is the range of the methods' logarithms. rev-vdW-DF2 and optB88-vdW are close kin, so their agreement shows little. Gases are ideal, with their translation, rigid rotation, symmetry number and spin. Calculated vibrations are r²SCAN+rVV10's harmonic ones, of the whole molecule and of the surface's light atoms that it engages. A small imaginary one counts as real, and any under 50 cm⁻¹ is raised to that. Estimated vibrations come from a rule of ours, which turns a gas's rigid motions into soft vibrations and is fitted to calculated ones, so their prefactors are only typical ones. On 919 calculated states, most of them outside that fit, it misses the free energy's thermal part by 12% on average (about 13-fold in a rate at 280 °C), and by far more with bulky ligands, so it's shifted to match a like calculated state where there is one. Where H₂ meets a precursor's fragment, the estimate for a top or an added product is instead the median of the like calculated ones, which misses those by 7% on average. Every site is taken to cover 0.2 nm², to match the calculated one, to ignore its neighbours and to trap each molecule that strikes it while it's empty. Desorption follows from that by detailed balance. “At once” marks a constant over kT/h, about 10¹³ s⁻¹, where this theory fails and no spread is given. A reaction's rate is how fast an unreacted site is converted for good, if that were its only reaction. A product can fall back until its by-product leaves, or until a further step uses it up, which is assumed to take a second. Only the time that a site spends unreacted is counted, so a rate can exceed that step's. The rate includes the wait for a molecule, so it can't exceed the collisions, and methods that all reach that limit may still differ on the barrier. Tunnelling, other conformers and a weakly bound molecule's free gliding are left out, so the spread isn't the whole error. These are single steps on an ideal face, and not rates of growth.", "celsius": [150, 250, 350, 450], "gas_pressure_Pa": 10, "log10_collisions_with_a_site_per_second": [5.3, 5.2, 5.2, 5.1], "the_whole_molecule": {"vibrations": "calculated", "entropy_of_adsorption_J_per_mol_K_at_250_C_and_1_bar": -86, "desorption": {"log10_rate_constant_per_second": {"r²SCAN+rVV10": ["at once", "at once", "at once", 13.2], "rev-vdW-DF2": ["at once", "at once", "at once", "at once"], "optB88-vdW": [12.8, 12.9, 13.0, 13.0], "HSE06-D3(BJ)": [12.8, 12.9, 13.0, 13.1], "ωB97M-V": [12.7, 12.9, 12.9, 13.0]}}, "log10_share_of_sites_taken_if_it_did_not_react": {"r²SCAN+rVV10": [-7.8, -7.9, -8.0, -8.0], "rev-vdW-DF2": [-8.0, -8.1, -8.1, -8.2], "optB88-vdW": [-7.5, -7.7, -7.8, -7.9], "HSE06-D3(BJ)": [-7.5, -7.7, -7.8, -7.9], "ωB97M-V": [-7.4, -7.6, -7.8, -7.9], "spread": [0.6, 0.5, 0.3, 0.3]}}, "reactions": [{"equation": "Ru(cymene)(chd·H)* + H₂ → RuH(cymene)(chd·H)* + H*, with that H on an atom that held the fragment, and then RuC₁₆H₂₄ leaves to the gas", "note": "An approximate top stands in for its transition state, so its rate is rough.", "vibrations": "calculated", "over_its_transition_state_from_the_bound_molecule": {"log10_prefactor_per_second_at_250_C": 11.9, "arrhenius_activation_energy_eV_at_250_C": {"r²SCAN+rVV10": 1.07, "rev-vdW-DF2": 1.03, "optB88-vdW": 1.06, "HSE06-D3(BJ)": 0.98, "ωB97M-V": 1.01}, "log10_rate_constant_per_second": {"r²SCAN+rVV10": [-0.9, 1.6, 3.2, 4.4], "rev-vdW-DF2": [-0.4, 1.9, 3.5, 4.7], "optB88-vdW": [-0.7, 1.7, 3.3, 4.5], "HSE06-D3(BJ)": [0.2, 2.4, 3.9, 5.0], "ωB97M-V": [-0.2, 2.1, 3.7, 4.8], "spread": [1.1, 0.8, 0.7, 0.6]}}, "log10_reverse_rate_constant_per_second": {"r²SCAN+rVV10": [-3.2, 0.1, 2.3, 4.0], "rev-vdW-DF2": [-2.5, 0.7, 2.8, 4.4], "optB88-vdW": [-1.0, 1.9, 3.8, 5.3], "HSE06-D3(BJ)": [-4.4, -0.9, 1.5, 3.3], "ωB97M-V": [-3.0, 0.3, 2.5, 4.1], "spread": [3.4, 2.8, 2.3, 2.0]}, "desorption_of_its_by_product": {"log10_prefactor_per_second_at_250_C": 20.0, "arrhenius_activation_energy_eV_at_250_C": {"r²SCAN+rVV10": 1.3, "rev-vdW-DF2": 1.04, "optB88-vdW": 1.39, "HSE06-D3(BJ)": 1.5, "ωB97M-V": 1.4}, "log10_rate_constant_per_second": {"r²SCAN+rVV10": [4.5, 7.5, 9.5, 10.9], "rev-vdW-DF2": [7.6, 10.0, 11.6, 12.7], "optB88-vdW": [3.5, 6.6, 8.8, 10.3], "HSE06-D3(BJ)": [2.1, 5.5, 7.8, 9.5], "ωB97M-V": [3.3, 6.5, 8.7, 10.2], "spread": [5.5, 4.5, 3.8, 3.2]}}, "log10_chance_that_a_colliding_molecule_reacts_before_it_leaves": {"r²SCAN+rVV10": [-13.9, -11.6, -9.9, -8.8], "rev-vdW-DF2": [-13.7, -11.4, -9.8, -8.6], "optB88-vdW": [-13.4, -11.2, -9.6, -8.5], "HSE06-D3(BJ)": [-12.6, -10.5, -9.1, -8.0], "ωB97M-V": [-12.9, -10.7, -9.3, -8.2], "spread": [1.3, 1.1, 0.8, 0.8]}, "log10_rate_per_site_per_second_if_it_were_the_only_reaction": {"r²SCAN+rVV10": [-8.6, -6.3, -4.8, -3.6], "rev-vdW-DF2": [-8.4, -6.2, -4.6, -3.5], "optB88-vdW": [-8.2, -6.0, -4.5, -3.4], "HSE06-D3(BJ)": [-7.3, -5.3, -3.9, -2.9], "ωB97M-V": [-7.6, -5.5, -4.1, -3.0], "spread": [1.3, 1.0, 0.9, 0.7]}}, {"equation": "Ru(cymene)(chd·H)* + H₂ → RuH(cymene)* + chd·H₂", "vibrations": "calculated and estimated", "over_its_transition_state_from_the_bound_molecule": {"log10_prefactor_per_second_at_250_C": 12.4, "log10_rate_constant_per_second": {"r²SCAN+rVV10": [-2.4, 0.5, 2.4, 3.7], "rev-vdW-DF2": [-2.2, 0.6, 2.5, 3.8], "optB88-vdW": [-2.4, 0.4, 2.3, 3.7], "HSE06-D3(BJ)": [-3.0, -0.1, 1.9, 3.4], "ωB97M-V": [-5.2, -1.9, 0.4, 2.1], "spread": [3.0, 2.5, 2.1, 1.7]}}, "log10_rate_per_site_per_second_if_it_were_the_only_reaction": {"r²SCAN+rVV10": [-10.1, -7.5, -5.6, -4.3], "rev-vdW-DF2": [-10.2, -7.5, -5.7, -4.3], "optB88-vdW": [-9.9, -7.3, -5.5, -4.2], "HSE06-D3(BJ)": [-10.5, -7.8, -5.9, -4.5], "ωB97M-V": [-12.7, -9.5, -7.4, -5.8], "spread": [2.8, 2.2, 1.9, 1.6]}}, {"equation": "Ru(cymene)(chd·H)* + H₂ → Ru(chd·H)(H₂)* + cymene, with the co-reactant's H–H bond parted", "vibrations": "calculated", "over_its_transition_state_from_the_bound_molecule": {"log10_prefactor_per_second_at_250_C": 12.6, "log10_rate_constant_per_second": {"r²SCAN+rVV10": [-3.6, -0.5, 1.6, 3.1], "rev-vdW-DF2": [-3.5, -0.4, 1.7, 3.2], "optB88-vdW": [-3.0, 0.0, 2.0, 3.5], "HSE06-D3(BJ)": [-2.1, 0.7, 2.6, 4.0], "ωB97M-V": [-3.9, -0.7, 1.4, 2.9], "spread": [1.8, 1.4, 1.2, 1.1]}}, "log10_rate_per_site_per_second_if_it_were_the_only_reaction": {"r²SCAN+rVV10": [-11.4, -8.4, -6.4, -5.0], "rev-vdW-DF2": [-11.5, -8.5, -6.5, -5.0], "optB88-vdW": [-10.5, -7.7, -5.8, -4.4], "HSE06-D3(BJ)": [-9.6, -7.0, -5.2, -3.9], "ωB97M-V": [-11.3, -8.4, -6.4, -4.9], "spread": [1.9, 1.5, 1.3, 1.1]}}]}, "notes_on_the_results": {"doubts": ["The fragment is taken as given. By r²SCAN+rVV10 at 250 °C and 10 Pa it forms at 10^0.6 s⁻¹ for each site, and falls back at 10^7.5 s⁻¹."]}, "run_times": ["r²SCAN+rVV10 relaxation, with the learned potential PET-MAD choosing the steps, 24 runs (105 to 146 atoms): 62 to 687 s each on 16 vCPUs (AMD EPYC, Intel Xeon).", "r²SCAN+rVV10 single point, with a search for lower electronic states, 46 runs (105 to 146 atoms): 185 to 1,606 s each on 16 vCPUs (AMD EPYC, Intel Xeon).", "r²SCAN+rVV10 relaxation of a molecule in the DFT code, with the learned potential PET-MAD choosing the steps, 4 runs (2 to 24 atoms): 13 to 57 s each on 8 vCPUs (AMD EPYC, Intel Xeon).", "r²SCAN+rVV10 single point of a molecule in the DFT code, with a search for lower electronic states, 4 runs (2 to 24 atoms): 18 to 88 s each on 8 vCPUs (AMD EPYC, Intel Xeon).", "search for the step's paths with the learned potential PET-MAD and D3(BJ), 3 runs (146 atoms): 7,799 to 9,852 s each on 16 vCPUs (AMD EPYC).", "first guesses at the step's saddles with the learned potential PET-MAD and D3(BJ), 3 runs (146 atoms): 398 to 579 s each on 16 vCPUs (AMD EPYC, Intel Xeon).", "searches for saddles and their ends with a learned potential, and not DFT, 9 runs (146 atoms): 7 to 506 s each on one shared H100.", "turning groups about their bonds, with no energies, 3 runs: 4 to 6 s each on 4 vCPUs (AMD EPYC).", "checks of the proposed structures with the learned potential PET-MAD and D3(BJ), 3 runs (146 atoms): 319 to 759 s each on 8 vCPUs (Intel Xeon).", "r²SCAN+rVV10 search for saddles and their ends in the DFT code, with the learned potential PET-MAD choosing the steps, 4 runs (146 atoms): 1,048 to 6,965 s each on 32 vCPUs (AMD EPYC, Intel Xeon).", "anneals by molecular dynamics, and relaxations with a learned potential, and not DFT, 4 runs (122 to 146 atoms): 29 to 91 s each on one shared H100.", "rev-vdW-DF2 single point, with a search for lower electronic states, 11 runs (105 to 146 atoms): 60 to 145 s each on 16 vCPUs (AMD EPYC, Intel Xeon).", "optB88-vdW single point, with a search for lower electronic states, 11 runs (105 to 146 atoms): 62 to 296 s each on 16 vCPUs (AMD EPYC, Intel Xeon).", "HSE06-D3(BJ) single point, with a search for lower electronic states, 11 runs (105 to 146 atoms): 417 to 1,466 s each on 16 vCPUs (AMD EPYC, Intel Xeon).", "ωB97M-V single point, with a search for lower electronic states, 9 runs (105 to 146 atoms): 1,863 to 5,446 s each on 16 vCPUs (AMD EPYC, Intel Xeon).", "rev-vdW-DF2 single point of a molecule in the DFT code, with a search for lower electronic states, 4 runs (2 to 24 atoms): 10 to 85 s each on 8 vCPUs (AMD EPYC, Intel Xeon).", "optB88-vdW single point of a molecule in the DFT code, with a search for lower electronic states, 4 runs (2 to 24 atoms): 10 to 84 s each on 8 vCPUs (AMD EPYC, Intel Xeon).", "HSE06-D3(BJ) single point of a molecule in the DFT code, with a search for lower electronic states, 2 runs (2 to 16 atoms): 9 to 46 s each on 8 vCPUs (AMD EPYC).", "ωB97M-V single point of a molecule in the DFT code, with a search for lower electronic states, 2 runs (2 to 16 atoms): 25 to 211 s each on 8 vCPUs (AMD EPYC, Intel Xeon).", "HSE06-D3(BJ) single point of a molecule in the DFT code, with a search for lower electronic states, 3 runs (24 to 41 atoms): 67 to 133 s each on 16 vCPUs (Intel Xeon).", "ωB97M-V single point of a molecule in the DFT code, with a search for lower electronic states, 2 runs (24 to 41 atoms): 201 to 809 s each on 16 vCPUs (Intel Xeon).", "rev-vdW-DF2 single points on 6 structures in the DFT code, with a search for lower electronic states, 2 runs (146 atoms): 522 to 1,358 s each on 16 vCPUs (Intel Xeon).", "optB88-vdW single points on 6 structures in the DFT code, with a search for lower electronic states, 2 runs (146 atoms): 888 to 1,201 s each on 16 vCPUs (Intel Xeon).", "HSE06-D3(BJ) single points on 6 structures in the DFT code, with a search for lower electronic states, 2 runs (146 atoms): 11,741 to 12,851 s each on 16 vCPUs (Intel Xeon).", "ωB97M-V single points on 6 structures in the DFT code, with a search for lower electronic states, 2 runs (146 atoms): 33,044 to 41,072 s each on 16 vCPUs (Intel Xeon).", "search for the lowest product with the learned potential PET-MAD and D3(BJ) (146 atoms): 764 s on 16 vCPUs (Intel Xeon).", "r²SCAN+rVV10 search near a path's top in the DFT code, with the learned potential PET-MAD choosing the steps (146 atoms): 657 s on 16 vCPUs (AMD EPYC).", "rev-vdW-DF2 single points on 5 structures in the DFT code, with a search for lower electronic states (146 atoms): 1,413 s on 16 vCPUs (Intel Xeon).", "optB88-vdW single points on 5 structures in the DFT code, with a search for lower electronic states (146 atoms): 1,423 s on 16 vCPUs (Intel Xeon).", "HSE06-D3(BJ) single points on 5 structures in the DFT code, with a search for lower electronic states (146 atoms): 7,520 s on 16 vCPUs (Intel Xeon).", "r²SCAN+rVV10 force constants by finite differences in the DFT code, 34 runs (41 to 146 atoms): 108 to 3,126 s each on 16 vCPUs (AMD EPYC, Intel Xeon).", "r²SCAN+rVV10 force constants by finite differences in the DFT code, 3 runs (2 to 24 atoms): 25 to 776 s each on 8 vCPUs (AMD EPYC).", "a run of the DFT code that needed more memory, 2 runs (130 to 146 atoms): 965 to 1,219 s each on 16 vCPUs (AMD EPYC).", "ωB97M-V single point, with a search for lower electronic states, 2 runs (130 to 146 atoms): 1,319 to 1,422 s each on 32 vCPUs (AMD EPYC).", "r²SCAN+rVV10 search for saddles and their ends in the DFT code, with the learned potential PET-MAD choosing the steps (146 atoms): 2,084 s on 16 vCPUs (AMD EPYC).", "r²SCAN+rVV10 relaxation of a molecule in the DFT code, with the learned potential PET-MAD choosing the steps (41 atoms): 119 s on 16 vCPUs (Intel Xeon).", "r²SCAN+rVV10 single point of a molecule in the DFT code, with a search for lower electronic states (41 atoms): 135 s on 16 vCPUs (Intel Xeon).", "rev-vdW-DF2 single point of a molecule in the DFT code, with a search for lower electronic states (41 atoms): 56 s on 16 vCPUs (Intel Xeon).", "optB88-vdW single point of a molecule in the DFT code, with a search for lower electronic states (41 atoms): 111 s on 16 vCPUs (Intel Xeon)."]}